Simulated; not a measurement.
{"title": "Selective deposition: a molecule's loss from a full layer of SiMe₃(NMe₂) [(dimethylamino)trimethylsilane] on β-Si₃N₄(0001) with 6.0 OH and 6.0 NH per nm², by H₂O [water]", "notation": "A star marks what is bound to the surface. Where an atom or a bond is called the face's, it may be the layer's.", "scope": "Only a few sorts of loss were searched, and “the by-product” is whatever leaves the layer. No other isomer of what leaves was searched.", "series": [{"series": "Selective deposition: a molecule's loss from a layer of SiMe₃(NMe₂) [(dimethylamino)trimethylsilane] on each surface, by H₂O [water]", "what_changes": "the surface"}, {"series": "Selective deposition: a molecule's loss from a layer of each inhibitor on β-Si₃N₄(0001) with 6.0 OH and 6.0 NH per nm², by H₂O [water]", "what_changes": "the inhibitor"}, {"series": "Selective deposition: a molecule's loss from a layer of SiMe₃(NMe₂) [(dimethylamino)trimethylsilane] on β-Si₃N₄(0001) with 6.0 OH and 6.0 NH per nm², by each co-reactant", "what_changes": "the co-reactant"}], "method": {"slab": "The slab was cut from the bulk crystal, with five atomic planes. Its lowest layers are held at the bulk's places, and their cut bonds are capped with H. Its top was annealed with the learned potential PET-MAD-S 1.6, and r²SCAN+rVV10 then chose among several forms. It carries a layer of SiC₃H₉ from SiMe₃(NMe₂), held by Si–O bonds, in place of some of the face's H (SiMe₃(NMe₂) + H* → SiC₃H₉* + C₂H₇N), with 3 in the cell, or 2.0 per nm². Learned potentials proposed that packing, and it's full by our own criterion. For each sort of loss up to three molecules were tried, from the half that the potential finds better held (or the nearest pairs, for a disulfide), and the easiest is given. A weaker one may go sooner, and the last ones later. For this record DFT relaxed all but the 60 held atoms of the slab's 186 (Si₄₈C₉H₆₀N₆₀O₉), in a periodic cell of 13.16 by 13.16 Å at 120° (1.50 nm²) that is 27.5 Å high.", "dft": "Plane-wave PAW DFT, with a cutoff of 540 eV (around which the plane waves fade out), the Γ point alone, Gaussian smearing of 0.01 eV and a dipole correction. Each gas is one molecule in a box, at the same cutoff. Structures were converged on r²SCAN+rVV10's own forces, to 0.03 eV/Å unless a doubt says otherwise, by our optimiser, in which a learned potential only chooses the next point. Each energy is then a single point with a search for lower electronic states, magnetic ones included. The values in HSE06-D3(BJ), optB88-vdW, rev-vdW-DF2 and ωB97M-V are such single points on r²SCAN+rVV10's structures, and not those methods' own minima or saddles.", "search_for_poses": "The bound state is the lowest unreacted one that the searches for reactions met, so only places near the reacting sites were tried.", "search_for_reactions": "The sorts of reaction were chosen by rule, from the molecule's groups and the face's sites. Each was searched with the potential PET-MAD (PET-MAD-S 1.6, learned from r²SCAN without spin), with D3(BJ) added, from many docked starts at a few sites of each kind, by climbing from half-made bonds and by driving them. DFT followed the likeliest paths of the likeliest sorts, going by their tops and by how firmly their products are held. A product is its own path's, and a lower one may lie at another site. A saddle has a negative curvature in DFT, and was followed down on both sides. No barrier was searched for between the gas, the bound state and a path's own start. A lower path, or another reaction altogether, may exist.", "warnings": "The optimiser's points go through the program's interface for dynamics, which can warn of a trajectory's energy whenever the search jumps to an unrelated structure. A real change of electronic state at a given structure shows against its single point, and is then listed as a doubt.", "states": "All of these are r²SCAN+rVV10's, unless a key names another method. An atom's number is its place in the cell, and a bonded neighbour is any atom within about 1.3 times the sum of the covalent radii, which at a saddle can be a mere contact. Energies count from the surface before the step, with any arriving gas far away. An imaginary wavenumber is from DFT's curvature along a direction that the optimiser's model gave, so its size is a lower limit. A slab's gap and edges are those of the whole thin slab at its k-points, surface states and underside included, so they aren't the material's own. Where a molecule has no bound empty level, its LUMO is a state of its box. The dipole is the whole cell's, and is positive where its positive end is on top. Lists of vibrations hold the other atoms still, and so can give a smaller imaginary one. Positions are those of the molecule and the atoms that hold it, with the vacuum along +z."}, "known_errors": ["This method's transition states missed our check against measurements: r²SCAN+rVV10 put 18 of 19, mostly of small molecules on silicon and metals, lower against the gas than experiments do, and was off by 0.38 eV on average (76% of their mean size, or 3.7 decades in a rate at 250 °C), and rev-vdW-DF2 by 0.30 eV (59%). A second check judged r²SCAN+rVV10's mean errors by pass marks that we fixed beforehand. Its measurements are mostly of small molecules, and its desorptions mostly of weakly bound ones, near 200 K. The 55 free-energy barriers to desorption from metals were 22% off, mostly too high, which passes, but is no better than guessing one value for all (rev-vdW-DF2 was 30% off, mostly too low, and misses). Without Au and Ag r²SCAN+rVV10's error is 32%, which would miss. The 31 on bare oxides and graphite were 18% off, which passes (rev-vdW-DF2 was 29% off, and misses). The 20 prefactors of desorption were 1.5 decades off, mostly too high, which only just passes, but is no better than guessing one value for all. The 16 free-energy barriers to a first reaction on metals were 26% off, mostly too low, which misses (rev-vdW-DF2 was 26% off, mostly too low, and misses). The 14 free-energy barriers to a layer's decomposition on metals were 51% off, mostly too high, which misses, and is no better than guessing one value for all (rev-vdW-DF2 was 50% off, and misses). The worst was four times too high, in a perfect layer that left its fragments no free site, and 3 more layers gave no value. The 10 chances that a precursor reacts at a collision were 4.2 decades off, too high in 8, which misses, and is no better than guessing one value for all (rev-vdW-DF2 was 4.0 decades off, too high in 8, and misses). About half of those references are our estimates from the dose that saturates a face, whereas the calculation is for its best site. The 12 chances that H₂ or CH₄ reacts at a collision with a metal were 1.6 decades off, too high in 12, which passes (rev-vdW-DF2 was 1.0 decades off, too high in 10, and passes). The 43 full layers' densities were 27% off, which misses. On metals the outcome was right for 42 of 43 molecules that react on heating, and 18 of 27 that leave whole, which misses. Another 5 of its slowest cases hadn't ended. No rate was checked for a precursor of Mo, Ru or Hf, on a native oxide, or for any precursor on a layer.", "Outside the rates, energies are electronic ones, extrapolated to no smearing, with no zero-point, thermal or entropy terms and no spin–orbit coupling. They hold for this slab and coverage, and the slab's size wasn't varied for this case.", "The layer is one small, perfect patch, and its neighbours' rearranging adds noise to every energy. A molecule beside a gap, a step or an earlier loss may go much sooner. One that has made further bonds to the face or to its neighbours, which this layer leaves out, may go much later.", "These are calculated steps on ideal slabs, and no forecast of whether or where a film grows, even where the methods agree. A rule that we built on such steps called 22 of 50 published cases of selective deposition rightly (44%), where always saying “no selectivity” gets 25.", "The hydroxylated Si₃N₄ slab isn't in its lowest form. The values here count from the slab as it was prepared, unless they say otherwise."], "binding": {"value": {"quantity": "adsorption energy, which is negative where it binds. With its sign turned it's the barrier to desorption, if none lies in the way of adsorption", "eV": {"r²SCAN+rVV10": -0.44, "HSE06-D3(BJ)": -0.33, "optB88-vdW": -0.39, "rev-vdW-DF2": -0.32, "ωB97M-V": -0.4}, "agreement": "The slab's 5 methods with dispersion agree on the sign, and span 0.12 eV, or 27% of r²SCAN+rVV10's value."}, "held_by": "1 hydrogen bond between its H and the face's O and 1 hydrogen bond between its O and the face's H", "shortest_distances_Å": {"its H to the face's O": 1.83, "its O to the face's H": 2.26}, "states": {"the surface alone": {"bonded_neighbours_Å": {"H124": "N100 1.02", "O143": "H146 0.98, Si92 1.63"}, "bader_charges_e": {"H124": 0.41, "O143": -1.48}, "gap_eV": {"r²SCAN+rVV10": 4.68, "HSE06-D3(BJ)": 5.07}, "band_edges_from_the_vacuum_eV": {"r²SCAN+rVV10": {"highest_filled": -5.5, "lowest_empty": -0.82}, "HSE06-D3(BJ)": {"highest_filled": -6.12, "lowest_empty": -1.05}}, "dipole_e_Å": -0.28}, "the free molecule": {"bonded_neighbours_Å": {"O187": "H188 0.96, H189 0.96", "H188": "O187 0.96"}, "bader_charges_e": {"O187": -1.13, "H188": 0.57}, "homo_lumo_gap_eV": {"r²SCAN+rVV10": 7.22, "HSE06-D3(BJ)": 7.97}}, "the bound molecule": {"bonded_neighbours_Å": {"H124": "N100 1.02", "O143": "H146 0.98, Si92 1.64", "O187": "H189 0.96, H188 0.97", "H188": "O187 0.97"}, "bader_charges_e": {"H124": 0.42, "O143": -1.47, "O187": -1.21, "H188": 0.61, "sum over the atoms from the gas": -0.02}, "gap_eV": {"r²SCAN+rVV10": 4.68, "HSE06-D3(BJ)": 5.07}, "dipole_e_Å": -0.28}}, "vibrations": {"method": "r²SCAN+rVV10, harmonic, with imaginary wavenumbers written as negative", "moving_atoms": "H3O2", "zero_point_energy_less_the_reactants_eV": 0.1, "wavenumbers_per_cm": [3813, 3563, 3346, 1657, 1158, 773, 708, 564, 456, 321, 266, 253, 170, 149, 120]}, "positions_Å": "Si92 1.15 12.74 13.01; N100 -2.00 13.85 12.98; H124 -2.45 13.19 13.62; O143 0.17 12.87 14.32; H146 -0.54 13.51 14.08; O187 -2.11 11.48 15.05; H188 -1.21 11.84 14.95; H189 -2.59 12.12 15.57"}, "reactions": [{"sort": "the group's removal with the co-reactant", "equation": "C₃H₉Si* + H₂O → C₃H₁₀OSi + H*", "reacting_bonds": {"where_the_path's_search_began": "with its hydrogen going to an O atom bonded to two Si, for the second molecule that was tried", "bonds_to_form": ["Si148–O187", "H188–O141"], "bonds_to_break": ["O187–H188", "Si148–O141"]}, "outcome": "One saddle was found on the path.", "values": [{"quantity": "barrier, from the bound molecule to the highest saddle", "eV": {"r²SCAN+rVV10": 1.51, "HSE06-D3(BJ)": 1.55, "optB88-vdW": 1.48, "rev-vdW-DF2": 1.4, "ωB97M-V": 1.57}, "agreement": "The slab's 5 methods with dispersion span 0.17 eV, or 11% of r²SCAN+rVV10's value."}, {"quantity": "energy of the highest saddle, from the reactants apart", "eV": {"r²SCAN+rVV10": 1.07, "HSE06-D3(BJ)": 1.22, "optB88-vdW": 1.1, "rev-vdW-DF2": 1.09, "ωB97M-V": 1.17}, "agreement": "The slab's 5 methods with dispersion agree on the sign, and span 0.15 eV, or 14% of r²SCAN+rVV10's value."}, {"quantity": "reaction energy with all the products on the surface, from the reactants apart", "eV": {"r²SCAN+rVV10": -0.31, "HSE06-D3(BJ)": -0.2, "optB88-vdW": -0.26, "rev-vdW-DF2": -0.27, "ωB97M-V": -0.19}, "agreement": "The slab's 5 methods with dispersion agree on the sign, and span 0.12 eV, or 39% of r²SCAN+rVV10's value."}, {"quantity": "reaction energy with the by-product in the gas, from the reactants apart", "eV": {"r²SCAN+rVV10": 0.52, "HSE06-D3(BJ)": 0.69, "optB88-vdW": 0.72, "rev-vdW-DF2": 0.52, "ωB97M-V": 0.64}, "agreement": "The slab's 5 methods with dispersion agree on the sign, and span 0.20 eV, or 38% of r²SCAN+rVV10's value."}, {"quantity": "desorption energy of the by-product, which includes the surface's relaxation afterwards, with no barrier searched for", "eV": {"r²SCAN+rVV10": 0.83, "HSE06-D3(BJ)": 0.89, "optB88-vdW": 0.98, "rev-vdW-DF2": 0.79, "ωB97M-V": 0.83}, "agreement": "The slab's 5 methods with dispersion agree on the sign, and span 0.19 eV, or 23% of r²SCAN+rVV10's value."}], "states": [{"state": "the path's start", "is": "a minimum", "energy_eV": -0.28, "lengths_Å": {"Si148–O187": 3.1, "H188–O141": 1.95, "O187–H188": 0.97, "Si148–O141": 1.69}}, {"state": "the saddle", "is": "a saddle", "energy_eV": 1.07, "lengths_Å": {"Si148–O187": 1.84, "H188–O141": 1.63, "O187–H188": 1.01, "Si148–O141": 2.12}, "angles_deg": {"H188–O187–Si148": 97, "O141–Si148–O187": 71, "O187–H188–O141": 119, "Si148–O141–H188": 71}, "imaginary_wavenumber_per_cm": 221, "bonded_neighbours_Å": {"O141": "Si90 1.59, Si148 2.12", "Si148": "O187 1.84, O141 2.12, C153 1.86, C149 1.87, C157 1.90", "O187": "H189 0.98, H188 1.01, Si148 1.84", "H188": "O187 1.01"}, "bader_charges_e": {"O141": -1.61, "Si148": 3.03, "O187": -1.37, "H188": 0.66}, "gap_eV": {"r²SCAN+rVV10": 4.68, "HSE06-D3(BJ)": 5.07}, "dipole_e_Å": -0.36}, {"state": "the path's end", "is": "a minimum", "energy_eV": -0.31, "lengths_Å": {"Si148–O187": 1.67, "H188–O141": 0.99, "O187–H188": 1.66, "Si148–O141": 3.49}, "bonded_neighbours_Å": {"O141": "H188 0.99, Si90 1.62", "Si148": "O187 1.67, C153 1.86, C157 1.86, C149 1.86", "O187": "H189 0.98, Si148 1.67", "H188": "O141 0.99"}, "bader_charges_e": {"O141": -1.52, "Si148": 3.04, "O187": -1.47, "H188": 0.66}, "gap_eV": {"r²SCAN+rVV10": 4.68, "HSE06-D3(BJ)": 5.07}, "dipole_e_Å": -0.3}, {"state": "the surface after the step", "is": "a minimum", "lengths_Å": {"H188–O141": 0.97}, "bonded_neighbours_Å": {"O141": "H188 0.97, Si90 1.63", "H188": "O141 0.97"}, "bader_charges_e": {"O141": -1.47, "H188": 0.61}, "gap_eV": {"r²SCAN+rVV10": 4.68, "HSE06-D3(BJ)": 5.07}, "band_edges_from_the_vacuum_eV": {"r²SCAN+rVV10": {"highest_filled": -5.8, "lowest_empty": -1.11}, "HSE06-D3(BJ)": {"highest_filled": -6.42, "lowest_empty": -1.35}}, "dipole_e_Å": -0.53}, {"state": "the leaving gas", "is": "a molecule of SiC₃H₁₀O", "lengths_Å": {"Si148–O187": 1.66}, "bonded_neighbours_Å": {"Si148": "O187 1.66, C153 1.86, C149 1.87, C157 1.87", "O187": "H189 0.96, Si148 1.66"}, "bader_charges_e": {"Si148": 3.05, "O187": -1.43}, "homo_lumo_gap_eV": {"r²SCAN+rVV10": 6.59, "HSE06-D3(BJ)": 6.98}}], "vibrations_at_its_top": {"method": "r²SCAN+rVV10, harmonic, with imaginary wavenumbers written as negative", "moving_atoms": "C3H12O3Si", "zero_point_energy_less_the_reactants_eV": 0.08, "wavenumbers_per_cm": [3533, 3190, 3119, 3116, 3088, 3085, 3082, 3069, 3025, 3015, 3010, 2994, 1463, 1459, 1457, 1447, 1443, 1438, 1421, 1277, 1270, 1265, 1143, 989, 953, 868, 863, 842, 800, 787, 757, 730, 713, 673, 667, 659, 625, 539, 489, 396, 358, 297, 288, 276, 268, 247, 225, 216, 183, 156, 145, 136, 128, 52, 37, 34, -219]}, "positions_Å": {"the saddle": "Si90 -2.69 7.86 13.06; O141 -2.25 8.76 14.29; Si148 -1.77 8.74 16.36; C149 -2.22 10.55 16.32; H150 -1.48 11.13 15.76; H151 -3.19 10.72 15.84; H152 -2.25 10.97 17.33; C153 -3.07 7.43 16.58; H154 -3.30 7.29 17.64; H155 -2.72 6.47 16.19; H156 -3.99 7.67 16.04; C157 -0.74 8.61 17.95; H158 -0.35 7.60 18.10; H159 -1.36 8.86 18.82; H160 0.10 9.31 17.96; O187 -0.30 8.23 15.38; H188 -0.65 8.48 14.47; H189 0.61 8.58 15.50", "the surface after the step": "Si90 -2.68 7.82 13.02; O141 -2.21 8.68 14.32; H188 -1.29 9.00 14.24"}}], "rates": {"about": "Rates are by transition-state theory, from each named method's energies on r²SCAN+rVV10's structures, with a value for each temperature. The spread is the range of the methods' logarithms. rev-vdW-DF2 and optB88-vdW are close kin, so their agreement shows little. Gases are ideal, with their translation, rigid rotation, symmetry number and spin. Calculated vibrations are r²SCAN+rVV10's harmonic ones, of the whole molecule and of the surface's light atoms that it engages. A small imaginary one counts as real, and any under 50 cm⁻¹ is raised to that. Every site is taken to cover 0.2 nm², to match the calculated one, to ignore its neighbours and to trap each molecule that strikes it while it's empty. Desorption follows from that by detailed balance. “At once” marks a constant over kT/h, about 10¹³ s⁻¹, where this theory fails and no spread is given. A reaction's rate is how fast an unreacted site is converted for good, if that were its only reaction. A layer's group that leaves as a molecule counts as lost only once it's in the gas. The rate includes the wait for a molecule, so it can't exceed the collisions, and methods that all reach that limit may still differ on the barrier. Tunnelling, other conformers and a weakly bound molecule's free gliding are left out, so the spread isn't the whole error. These are single steps on an ideal face, and not rates of growth.", "celsius": [150, 250, 350, 450], "gas_pressure_Pa": 10, "log10_collisions_with_a_site_per_second": [4.8, 4.7, 4.7, 4.7], "the_whole_molecule": {"vibrations": "calculated", "entropy_of_adsorption_J_per_mol_K_at_250_C_and_1_bar": -140, "desorption": {"log10_prefactor_per_second_at_250_C": 15.8, "arrhenius_activation_energy_eV_at_250_C": {"r²SCAN+rVV10": 0.33, "ωB97M-V": 0.29}, "log10_rate_constant_per_second": {"r²SCAN+rVV10": [11.8, 12.6, 13.1, "at once"], "rev-vdW-DF2": ["at once", "at once", "at once", "at once"], "optB88-vdW": [12.5, "at once", "at once", "at once"], "HSE06-D3(BJ)": ["at once", "at once", "at once", "at once"], "ωB97M-V": [12.3, 13.0, "at once", "at once"]}}, "log10_share_of_sites_taken_if_it_did_not_react": {"r²SCAN+rVV10": [-7.0, -7.9, -8.4, -8.8], "rev-vdW-DF2": [-8.6, -9.1, -9.5, -9.7], "optB88-vdW": [-7.7, -8.4, -8.9, -9.2], "HSE06-D3(BJ)": [-8.4, -9.0, -9.4, -9.6], "ωB97M-V": [-7.5, -8.3, -8.7, -9.1], "spread": [1.6, 1.2, 1.1, 0.9]}}, "reactions": [{"equation": "C₃H₉Si* + H₂O → C₃H₁₀OSi + H*", "vibrations": "calculated", "over_its_transition_state_from_the_bound_molecule": {"log10_prefactor_per_second_at_250_C": 11.7, "arrhenius_activation_energy_eV_at_250_C": {"r²SCAN+rVV10": 1.47, "rev-vdW-DF2": 1.36, "optB88-vdW": 1.44, "HSE06-D3(BJ)": 1.5, "ωB97M-V": 1.53}, "log10_rate_constant_per_second": {"r²SCAN+rVV10": [-5.8, -2.4, -0.1, 1.5], "rev-vdW-DF2": [-4.5, -1.4, 0.7, 2.3], "optB88-vdW": [-5.4, -2.1, 0.1, 1.7], "HSE06-D3(BJ)": [-6.2, -2.7, -0.4, 1.3], "ωB97M-V": [-6.5, -3.0, -0.6, 1.1], "spread": [2.0, 1.6, 1.3, 1.2]}}, "log10_reverse_rate_constant_per_second": {"r²SCAN+rVV10": [-4.5, -1.4, 0.7, 2.2], "rev-vdW-DF2": [-4.3, -1.2, 0.9, 2.4], "optB88-vdW": [-4.3, -1.3, 0.8, 2.3], "HSE06-D3(BJ)": [-5.1, -1.8, 0.3, 1.9], "ωB97M-V": [-4.3, -1.3, 0.8, 2.3], "spread": [0.8, 0.6, 0.6, 0.5]}, "desorption_of_its_by_product": {"log10_prefactor_per_second_at_250_C": 17.3, "arrhenius_activation_energy_eV_at_250_C": {"r²SCAN+rVV10": 0.74, "rev-vdW-DF2": 0.7, "optB88-vdW": 0.89, "HSE06-D3(BJ)": 0.8, "ωB97M-V": 0.74}, "log10_rate_constant_per_second": {"r²SCAN+rVV10": [8.5, 10.2, 11.3, 12.1], "rev-vdW-DF2": [9.0, 10.6, 11.7, 12.4], "optB88-vdW": [6.7, 8.7, 10.1, 11.1], "HSE06-D3(BJ)": [7.8, 9.6, 10.8, 11.7], "ωB97M-V": [8.5, 10.2, 11.3, 12.1], "spread": [2.3, 1.9, 1.6, 1.3]}}, "log10_chance_that_a_colliding_molecule_reacts_before_it_leaves": {"r²SCAN+rVV10": [-17.6, -15.0, -13.3, -12.0], "rev-vdW-DF2": [-17.8, -15.2, -13.4, -12.1], "optB88-vdW": [-17.9, -15.3, -13.5, -12.2], "HSE06-D3(BJ)": [-19.4, -16.5, -14.5, -13.0], "ωB97M-V": [-18.8, -16.0, -14.1, -12.7], "spread": [1.8, 1.5, 1.2, 1.0]}, "log10_rate_per_site_per_second": {"r²SCAN+rVV10": [-12.8, -10.3, -8.6, -7.3], "rev-vdW-DF2": [-13.0, -10.5, -8.7, -7.4], "optB88-vdW": [-13.2, -10.6, -8.8, -7.5], "HSE06-D3(BJ)": [-14.6, -11.7, -9.8, -8.4], "ωB97M-V": [-14.0, -11.3, -9.4, -8.0], "spread": [1.8, 1.4, 1.2, 1.1]}}]}, "notes_on_the_results": {"doubts": ["The crystal's own narrow channels run straight through the slab, to its held back. Its lowest empty level lies at its back."]}, "run_times": ["r²SCAN+rVV10 relaxation, with the learned potential PET-MAD choosing the steps, 5 runs (174 to 189 atoms): 72 to 116 s each on 16 vCPUs (AMD EPYC).", "r²SCAN+rVV10 single point, with a search for lower electronic states, 8 runs (174 to 189 atoms): 76 to 103 s each on 16 vCPUs (AMD EPYC).", "r²SCAN+rVV10 relaxation of a molecule in the DFT code, with the learned potential PET-MAD choosing the steps, 2 runs (3 to 15 atoms): 14 to 28 s each on 8 vCPUs (AMD EPYC).", "r²SCAN+rVV10 single point of a molecule in the DFT code, with a search for lower electronic states, 2 runs (3 to 15 atoms): 15 to 45 s each on 8 vCPUs (AMD EPYC).", "search for the step's paths with the learned potential PET-MAD and D3(BJ) (189 atoms): 5,348 s on 32 vCPUs (AMD EPYC).", "r²SCAN+rVV10 search for saddles and their ends in the DFT code, with the learned potential PET-MAD choosing the steps (189 atoms): 1,320 s on 16 vCPUs (AMD EPYC).", "anneals by molecular dynamics, and relaxations with a learned potential, and not DFT (174 atoms): 16 s on one shared H100.", "rev-vdW-DF2 single point of a molecule in the DFT code, with a search for lower electronic states, 2 runs (3 to 15 atoms): 9 to 39 s each on 8 vCPUs (AMD EPYC).", "optB88-vdW single point of a molecule in the DFT code, with a search for lower electronic states, 2 runs (3 to 15 atoms): 16 to 67 s each on 8 vCPUs (AMD EPYC, Intel Xeon).", "HSE06-D3(BJ) single point of a molecule in the DFT code, with a search for lower electronic states, 2 runs (3 to 15 atoms): 10 to 48 s each on 8 vCPUs (AMD EPYC).", "ωB97M-V single point of a molecule in the DFT code, with a search for lower electronic states, 2 runs (3 to 15 atoms): 44 to 107 s each on 8 vCPUs (AMD EPYC).", "rev-vdW-DF2 single point, with a search for lower electronic states (186 atoms): 53 s on 16 vCPUs (AMD EPYC).", "optB88-vdW single point, with a search for lower electronic states (186 atoms): 49 s on 16 vCPUs (AMD EPYC).", "HSE06-D3(BJ) single point, with a search for lower electronic states (186 atoms): 16 s on one H200.", "ωB97M-V single point, with a search for lower electronic states (186 atoms): 32 s on one H200.", "rev-vdW-DF2 single points on 4 structures in the DFT code, with a search for lower electronic states (189 atoms): 267 s on 16 vCPUs (AMD EPYC).", "optB88-vdW single points on 4 structures in the DFT code, with a search for lower electronic states (189 atoms): 232 s on 16 vCPUs (AMD EPYC).", "HSE06-D3(BJ) single points on 4 structures in the DFT code, with a search for lower electronic states (189 atoms): 58 s on one H200.", "ωB97M-V single points on 4 structures in the DFT code, with a search for lower electronic states (189 atoms): 133 s on one H200.", "r²SCAN+rVV10 force constants by finite differences in the DFT code, 11 runs (174 to 189 atoms): 153 to 1,352 s each on 16 vCPUs (AMD EPYC, Intel Xeon).", "r²SCAN+rVV10 force constants by finite differences in the DFT code, 2 runs (3 to 15 atoms): 57 to 1,093 s each on 8 vCPUs (AMD EPYC, Intel Xeon)."]}